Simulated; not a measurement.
{"formula": "C2H5NaO6P2Zn", "space_group": "P2_1/c", "property": "point defect", "of": {"defect": "P vacancy", "site": ["P", "4e", 0.3345, 0.5231, 0.2192]}, "method": {"name": "r²SCAN+rVV10 supercell at one k-point, searched from several starting structures in PBEsol, corrected for its size, and set against HSE06's band edges", "program": "VASP 6.6.1, with our DFT code for the band edges and the permittivity, and pydefect 0.10.1 for the correction"}, "notes": ["Charges from +3 to −1 were calculated, in a supercell of 136 atoms whose images lie 9.9 Å apart. There, at one mean-value k-point, away from Γ, VASP relaxed 17 defect structures with PBEsol, and then, with r²SCAN+rVV10, the best at each charge that the defect held. A relaxation stops, often at its first step in the second functional, once it is predicted to gain under 4 meV more in the first or 8 meV in the second, and that gain is counted. One that runs out of steps may have up to 50 meV left. The size correction (after Kumagai and Oba) uses a static permittivity of 4.7 to 5.1 by axis. Of two sites it is on the one that is lowest at a charge of +1, by 0.38 eV in PBEsol. Its other charges were started only there, and on another site its levels may differ.", "Only the nearest neighbours are listed, so longer bonds may be left out.", "The remaining notes are on the crystal's structure and ground state.", "The gap in r²SCAN+rVV10 is typically 20 to 30% too narrow, by our tests."], "caution": "Some of these results are doubtful; see the notes after them.", "values": {"stable_charges": null, "transition_levels": null, "formation_energy_with_fermi_level_at_valence_band_top_eV": null, "formation_energy_with_fermi_level_in_mid_gap_eV": null}, "structure": {"cell": {"a": 5.235, "b": 16.1, "c": 9.866, "beta": 120.79}, "sites": [["Na", "4e", 0.2431, 0.1501, 0.3197], ["Zn", "4e", 0.4801, 0.6882, 0.3931], ["H", "4e", 0.0944, 0.5623, 0.5933], ["H", "4e", 0.2216, 0.6097, 0.7775], ["H", "4e", 0.2348, 0.5122, 0.9753], ["H", "4e", 0.2665, 0.1233, 0.675], ["H", "4e", 0.3825, 0.093, 0.869], ["C", "4e", 0.2525, 0.6078, 0.6759], ["C", "4e", 0.4265, 0.0842, 0.7727], ["P", "4e", 0.1563, 0.7082, 0.5811], ["P", "4e", 0.3345, 0.5231, 0.2192], ["O", "4e", 0.0152, 0.5382, 0.1723], ["O", "4e", 0.1478, 0.2355, 0.9459], ["O", "4e", 0.1476, 0.7005, 0.4231], ["O", "4e", 0.3802, 0.5425, 0.0753], ["O", "4e", 0.3987, 0.7309, 0.19], ["O", "4e", 0.4336, 0.0756, 0.1447]], "relaxed_in": "r²SCAN+rVV10", "starting_structure": "a measured one from the Crystallography Open Database"}, "ground_state": {"method": "r²SCAN+rVV10", "program": "our DFT code", "energy_above_hull_meV_per_atom": 30, "magnetic_order": "none"}, "notes_on_the_results": {"notes": ["The band edges are HSE06's, by our DFT code, 6.6 eV apart. Aligned by the mean electrostatic potential, HSE06's valence-band top lies 0.71 eV below r²SCAN+rVV10's, and its conduction-band bottom 0.47 eV above r²SCAN+rVV10's, whose gap is 5.40 eV with the supercell's settings. Unless it is said below, a deep level stays put while those edges move, so its depth changes by that edge's shift.", "The defect's levels aren't settled, since at a charge of +3, +1 and 0 a run didn't finish or didn't settle.", "The study goes on without counting those runs of the defect, so none of the numbers below is settled. That leaves no calculated state at a charge of +3, though one there may be stable. It may lie far lower, so any formation energy below may be far too high, and any charge beyond those that were calculated is a guess. As the Fermi level rises through the gap, the defect's charge goes from +2 to +1, then 0, then −1. (+2/+1) lies 0.77 eV above the valence-band top and 5.81 eV below the conduction-band bottom. (+1/0) lies 1.64 eV above the valence-band top and 4.94 eV below the conduction-band bottom. (0/−1) lies 2.78 eV above the valence-band top and 3.80 eV below the conduction-band bottom.", "At a charge of +1, one O atom nearby moves 1.2 Å, and then has 2 O at 1.43 to 1.46 Å, while one other O atom moves 0.8 Å towards the site, and 4 atoms have between them formed 2 O–O bonds of 1.43 to 1.46 Å and 1 C–O bond of 1.47 Å. At a charge of 0, with one unpaired electron and 77% of the atoms' spin on two O, one H atom nearby moves 1.9 Å towards the site, and then has 1 C at 1.12 Å, while one other H atom moves 1.7 Å, and 4 atoms have between them formed 1 O–O bond of 1.36 Å and 1 C–O bond of 1.40 Å. At a charge of +2, with one unpaired electron and 95% of the atoms' spin on two O, one O atom nearby moves 1.9 Å, into the empty site, and then has 1 C at 1.39 Å and 1 O at 1.65 Å, while one other O atom moves 1.4 Å towards the site, and 4 atoms have between them formed 1 O–O bond of 1.25 Å and 1 C–O bond of 1.39 Å. At a charge of −1, one H atom nearby moves 1.7 Å towards the site, and then has 1 C at 1.10 Å, while one other H atom moves 1.3 Å, and 4 atoms have between them formed 1 C–O bond of 1.42 Å and 1 O–O bond of 1.48 Å.", "Formation energy, not settled: 8.26 eV with the Fermi level in mid-gap (6.36 eV at the valence-band top and 4.97 eV at the conduction-band bottom), with a chemical potential, counted from the element at 0 K, of −0.06 eV for P, in equilibrium with elemental C, solid CH₄ from the Materials Project, solid ZnP₂ from the Materials Project, solid NaPO₃ from the Materials Project, solid Zn₂P₂O₇ from the Materials Project and solid Na₂ZnP₂O₇ from the Materials Project. By these energies the crystal can't form from H₂ and O₂ at 1000 K and 1 bar (−0.71 eV for H and −1.10 eV for O), so, of the growths that its competing phases allow, the one that needs the least of those gases is taken, whether or not it is the best. These energies put the crystal 30 meV per atom above its competing phases of other formulas, which is within the functional's error, so it is taken as level with them, which narrows the chemical potentials' range or fixes them.", "At a charge of 0 the defect can capture an electron from the conduction-band bottom, which frees 3.80 eV. Its luminescence isn't settled, since its levels aren't, so these numbers are only for information. The atoms then move, by 4.4 amu^½ Å in mass-weighted distance, and give 1.76 eV to phonons, so the emission peaks at 2.04 eV. Of that relaxation, 0.33 eV is the correction for the cell's size, mostly for the ions' polarisation beyond it. The motion and its forces are only those within the cell. By the forces that set off that motion, the phonons' mean energy is 131 meV, and so the Huang–Rhys factor is 13. That makes the band 1.13 eV wide at half its height in the cold, and 1.14 eV at 300 K. The two states' parabolas cross 0.59 eV up, which is the classical barrier to capture without light. Any error in HSE06's gap passes into these energies.", "At a charge of +3, +1 and 0 at least one starting structure didn't settle, or rearranged the whole cell, and is left out."], "on_the_method": {"known_error": "This sort of defect wasn't checked systematically, but donors' levels deeper than 0.1 eV were 0.4 eV from measured ones on average, and anion vacancies' 0.6 eV; formation energies were 0.5 eV off for Schottky and Frenkel pairs, nearly all in halides, and a like calculation of neutral oxygen vacancies was 0.8 eV off."}}, "run_times": {"this_property": ["Our DFT code, r²SCAN single point, 2 runs (68 atoms): 12 s (12 k-points) and 19 s (56 k-points) on 16 vCPUs (AMD EPYC).", "Our DFT code, r²SCAN single point with band energies, 4 runs (68 atoms): from 13 s (12 k-points, bands at 10 k-points) to 31 s (30 k-points, bands at 4 k-points) on 16 vCPUs, summing to 86 s.", "Our DFT code, HSE06 single point (68 atoms, 8 k-points): 3.2 min on 32 vCPUs (Intel Xeon).", "Our DFT code, r²SCAN DFPT Γ-point phonons, permittivity and Born charges with their ground state (68 atoms, 12 k-points, further k-points of its own for the field's response): 5.5 min on 16 vCPUs (Intel Xeon).", "pydefect, finite-size charge corrections, 15 runs: 2 to 4 s each on 4 vCPUs (AMD EPYC), summing to 39 s.", "Its runs, timed or not, include those on the perfect crystal, and any on an element, but not those behind its hull of competing phases."]}}